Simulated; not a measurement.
{"formula": "CuZn2InSe4", "space_group": "I-42m", "property": "point defect", "of": {"defect": "Zn on Cu's site"}, "method": {"name": "r²SCAN supercell at one k-point, searched from several starting structures in PBEsol, corrected for its size, and set against HSE06's band edges", "program": "VASP 6.6.1, with our DFT code for the band edges and the permittivity, and pydefect 0.10.1 for the correction", "known_error": "This sort of defect wasn't checked systematically, but donors' levels deeper than 0.1 eV were 0.4 eV from measured ones on average, and anion vacancies' 0.6 eV; formation energies were 0.5 eV off for Schottky and Frenkel pairs, nearly all in halides, and a like calculation of neutral oxygen vacancies was 0.8 eV off."}, "notes": ["Charges from +1 to −1 were calculated, in a supercell of 48 atoms whose images lie 10.7 Å apart. There, at one mean-value k-point, away from Γ, VASP relaxed eight defect structures with PBEsol, and then, with r²SCAN, the best at each charge that the defect held. A relaxation stops, often at its first step in the second functional, once it is predicted to gain under 4 meV more in the first or 8 meV in the second, and that gain is counted. One that runs out of steps may have up to 50 meV left. The size correction (after Kumagai and Oba) uses a static permittivity of 11.0 to 11.2 by axis.", "Only the nearest neighbours are listed, so longer bonds may be left out.", "The remaining notes are on the crystal's structure and ground state.", "r²SCAN puts Cu's and Ag's filled d levels too high, so such a compound's gap is typically 0.6 to 1.1 eV too narrow, and can close."], "caution": "Some of these results are doubtful; see the notes after them.", "structure": {"cell": {"a": 5.735, "c": 11.497}, "sites": [["Cu", "2a", 0, 0, 0], ["Zn", "4d", 0, 0.5, 0.25], ["In", "2b", 0, 0, 0.5], ["Se", "8i", 0.2356, 0.2356, 0.1284]], "relaxed_in": "r²SCAN", "starting_structure": "a calculated one from the Materials Project"}, "values": {"host_band_gap_eV": 1.43, "stable_charges": [1, 0], "transition_levels": [{"charges": "+1/0", "above_valence_band_eV": 1.42, "below_conduction_band_eV": 0.01, "kind": "shallow donor"}], "formation_energy_with_fermi_level_at_valence_band_top_eV": {"+1": -0.69, "0": 0.73}, "formation_energy_with_fermi_level_in_mid_gap_eV": 0.03, "growth_for_these_energies": {"favours_the_defect": "most", "chemical_potentials_from_elements_at_0_K_eV": {"Zn": -0.83, "Cu": 0.0}, "in_equilibrium_with": ["the phases into which the crystal would decompose, in its place", "elemental Cu", "solid ZnSe from the Materials Project", "solid ZnIn₂Se₄ from the Materials Project"]}, "opposite_growth": {"chemical_potentials_from_elements_at_0_K_eV": {"Zn": -1.66, "Cu": -0.41}, "in_equilibrium_with": ["the phases into which the crystal would decompose, in its place", "solid ZnSe from the Materials Project", "solid Cu₂InSe₃ from OQMD"], "adds_to_formation_energy_eV": 0.42}}, "ground_state": {"method": "r²SCAN", "program": "our DFT code", "energy_above_hull_meV_per_atom": 5, "magnetic_order": "none"}, "notes_on_the_results": {"notes": ["Aligned by the mean electrostatic potential, HSE06's valence-band top lies 0.54 eV below r²SCAN's, and its conduction-band bottom 0.18 eV above r²SCAN's, whose gap is 0.71 eV with the supercell's settings. Unless it is said below, a deep level stays put while those edges move, so its depth changes by that edge's shift.", "The level (+1/0) is shallow: no deeper state of its electron was found by a search that began in PBEsol, and a hydrogen-like model with a calculated band mass of 0.11 free-electron masses binds it by roughly 0.012 eV.", "At a charge of +1, it has 4 Se at 2.47 Å, where Cu had 4 Se at 2.41 Å.", "These energies put the crystal 5 meV per atom above its competing phases of other formulas, which is within the functional's error, so it is taken as level with them, which narrows the chemical potentials' range or fixes them.", "At a charge of −1 the extra electrons spread widely from each of the search's usual starting structures that settled in PBEsol, whose conduction band lies too low. So three distorted starting structures were relaxed again at a k-point where that band lies 0.23 eV higher. The lowest structure that kept those electrons localised was relaxed in r²SCAN at the usual k-point, and kept them there too.", "With the Fermi level at the valence-band top, the formation energy is 3.66 eV at a charge of −1. By these runs that charge is never stable, and in a larger cell the defect may not keep it.", "With the Fermi level less than 0.69 eV above the valence-band top its energy is below zero, so it would form until it had pushed the Fermi level back."]}, "run_times": {"this_property": ["Our DFT code, r²SCAN single point (8 atoms, 75 k-points): 10 s on 4 vCPUs (AMD EPYC).", "Our DFT code, HSE06 single point (8 atoms, 75 k-points): 33 s on 16 vCPUs (AMD EPYC).", "Our DFT code, r²SCAN single point with band energies (8 atoms, 5×5×5 k-mesh, bands at 4 k-points): 12 s on 4 vCPUs (AMD EPYC).", "Our DFT code, r²SCAN DFPT Γ-point phonons, permittivity and Born charges with their ground state (8 atoms, 200 k-points, further k-points of its own for the field's response): 70 s on 16 vCPUs (AMD EPYC).", "pydefect, finite-size charge corrections, 10 runs: 2 to 3 s each on 4 vCPUs, summing to 23 s.", "Its runs, timed or not, include those on the perfect crystal, and any on an element, but not those behind its hull of competing phases."]}}